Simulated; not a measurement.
{"formula": "Ti3Zn3N", "space_group": "Fd-3m", "property": "magnetic ground state among collinear orders", "method": {"name": "r²SCAN", "program": "dft", "known_error": "On metals with no moment on V to Ni or in an f shell in our tests, it told rightly whether a magnet has a net moment or is an antiferromagnet in 4 of 7, gave moments to 7 of 18 that have no magnetic order, and made weak magnets' moments several times too large."}, "notes": ["The moments are spins alone, and a site's is that within a sphere whose radius is about 0.4 of its atom's shortest bond."], "caution": "Some of these results are doubtful; see the notes after them.", "structure": {"origin_choice": 2, "cell": {"a": 11.4}, "sites": [["Ti", "48f", 0.4446, 0.125, 0.125], ["Zn", "16c", 0, 0, 0], ["Zn", "32e", 0.2089, 0.2089, 0.2089], ["N", "16d", 0.5, 0.5, 0.5]], "relaxed_in": "r²SCAN", "starting_structure": "a calculated one from the Materials Project"}, "values": {"magnetic_order": "antiferromagnetic", "kind_of_order_is_decided_in_this_method": false, "net_moment_μB_per_formula_unit": 0.0, "site_moments_μB": {"Ti": [0.18, -0.18, 0.14, -0.14]}, "list_of_orders": [{"order": "the ground state's order (spins opposed in half of the Ti–Ti pairs at 2.92 Å, all at 4.13 Å and all at 4.23 Å)", "energy_meV_per_magnetic_atom": -1.2}, {"order": "spins opposed in 2/3 of the Ti–Ti pairs at 2.92 Å, 1/3 at 4.13 Å and all at 4.23 Å (0.2 μB on only 1/3 of the Ti)", "energy_meV_per_magnetic_atom": -0.6}, {"order": "spins opposed in none of the Ti–Ti pairs at 4.13 Å and all at 4.23 Å (0.2 μB on only 1/3 of the Ti)", "energy_meV_per_magnetic_atom": -0.6}, {"order": "spins opposed in all of the Ti–Ti pairs at 2.92 Å, none at 4.13 Å and all at 4.23 Å", "energy_meV_per_magnetic_atom": -0.4}, {"order": "parallel spins (0.3 μB on Ti)", "energy_meV_per_magnetic_atom": 0}]}, "ground_state": {"method": "r²SCAN", "program": "dft", "energy_above_hull_meV_per_atom": 0}, "notes_on_the_results": {"notes": ["By their coarse meshes of k-points, the list's energies can be several meV off.", "The magnetic order is undecided, since the lowest states are too close to rank with confidence. One of them has a net moment of 1.3 μB per formula unit, and the values are for another. Spins are opposed in half of the Ti–Ti pairs at 2.91 Å and in half at 3.06 Å. The pairs that N bridges at over 140° are Ti–N–Ti at 4.22 Å (180°), all opposed. DFT often gives a metal weak moments that the real one lacks, so this one's may not be real.", "This is the lowest state found from 21 collinear starts. The list's distances and energies, per Ti, are from rougher runs with fewer k-points, on the structure relaxed from parallel spins. With the two compared states relaxed and with the full k-points, this state lies 0.9 meV per Ti below parallel spins. The list leaves out further states, from −0.3 up."]}}